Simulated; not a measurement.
{"formula": "TmPtGa", "space_group": "Pnma", "property": "optical response and colour of a metal", "method": {"name": "r²SCAN", "program": "our DFT code", "known_error": "In our tests on 21 metals, its reflectance near 633 nm missed the measured one by 4 percentage points in the median, but by 19 to 28 in copper, TiN and AuAl₂, and in an earlier test by 38 in VN."}, "notes": ["The spectrum is that of independent particles, without local fields or spin–orbit coupling. The free electrons' damping isn't calculated, but taken as 0.1 eV. The transitions between bands are smeared by 0.1 eV, and their lifetimes, which would smooth peaks and dips, are left out.", "A reflectance is a flat surface's at normal incidence, and the colour is that of its mirror reflection in daylight. They and ε are means over polarisations. The film is free-standing and has that mean ε, and the sunlight is AM1.5G. The sphere is far smaller than the wavelength, and a value for a range is a mean over photon energy. The dip is the lowest clear local minimum from 390 to 750 nm, and its place is only rough.", "The 4f electrons of Tm are held in the core, so every transition from or to them is missing.", "The lowest plasmon is taken as the first energy at which ε₁ rises through zero with an ε₂ under 2, or under 5 if that zero is sharp. The strongest peak of energy loss can lie far higher. Over 8 eV ε₁ often grazes zero, so the plasmon can be many eV wide, and another zero could have counted. Its energy hasn't been tested against measurement.", "The remaining notes are on the crystal's structure and ground state.", "Tm is calculated as trivalent, with its 4f electrons held in the core, so their moment and levels are left out. Its PAW file is pslibrary's, regenerated with an added f projector that was set by agreement with VASP.", "The ground state's values with spin–orbit coupling are our DFT code's without it, plus the changes that VASP finds in r²SCAN, since our DFT code can't add it with our PAW files that hold 4f electrons in the core."], "caution": "The crystal's structure or ground state is in some doubt; see the notes after the results.", "values": {"unscreened_plasma_energy_of_free_electrons_eV": 4.4, "least_unscreened_plasma_energy_over_polarisations_eV": 3.56, "polarisation_of_plasmon_and_onset": "along a", "lowest_plasmon_eV": 14.76, "interband_onset_eV": null, "reflectance_percent": {"450 nm": 40, "550 nm": 46, "633 nm": 49, "650 nm": 50}, "permittivity_at_633_nm": {"ε1": -1.4, "ε2": 11}, "dip_in_reflectance": {"wavelength_nm": 440, "reflectance_percent": 40}, "interband_ε2": {"0.5 eV": 70, "0.75 eV": 54, "1 eV": 38, "1.25 eV": 23, "1.5 eV": 17, "2 eV": 12, "3 eV": 11, "5 eV": 7.1}, "plasmonic_quality_−ε1/ε2_at_633_nm": 0.12, "colour_CIELAB": {"L*": 74, "a*": 1, "b*": 6, "C*": 6}, "sunlight_absorbed_by_an_opaque_piece_percent": 41, "daylight_through_a_10_nm_film_percent": 37, "width_of_hyperbolic_range_eV": 0.0, "absorption_of_a_small_sphere_in_water_um2_per_um3": {"400 to 700 nm": 21, "700 to 1350 nm": 6.2}, "mean_interband_ε2_from_800_to_2500_nm": 38}, "structure": {"cell": {"a": 6.767, "b": 4.378, "c": 7.589}, "sites": [["Tm", "4c", 0.014, 0.25, 0.1995], ["Pt", "4c", 0.2741, 0.25, 0.9023], ["Ga", "4c", 0.1738, 0.25, 0.5755]], "relaxed_in": "r²SCAN", "starting_structure": "a calculated one from the Materials Project"}, "ground_state": {"method": "r²SCAN", "program": "our DFT code", "energy_above_hull_meV_per_atom": 0, "magnetic_order_without_4f_moments": "none"}, "notes_on_the_results": {"notes": ["The free electrons' plasma energy is 4.40 eV (4.9 along a, 4.6 along b and 3.6 along c). The plasmon is given for light polarised along a, where the crystal conducts best. That polarisation's ε₁ first rises through zero at 2.61 eV, but with an ε₂ of 9.6 that is too damped to count as a plasmon. The lowest zero that is sharp, or has little loss, is the plasmon at 14.76 eV.", "For light polarised along a, the ε₂ of the transitions between bands is already over 1 at 0.3 eV, the lowest energy that is looked at, so no onset is given. A clear window, in which it stays under 1 just above the plasmon, is looked for only where the plasmon lies under 5 eV.", "At 633 nm, by axis, ε is −4.8 + 11i along a, −3.0 + 11i along b and 3.6 + 12i along c. Depending on the polarisation, it reflects 55% along a, 50% along b and 41% along c, a contrast of 14 points.", "The absorption of a small sphere of it in water has no strong, clear peak between 0.5 and 5 eV, but rises to 59 μm² per μm³ by 5 eV. The sphere's plasmon needs ε₁ near −3.5 and a small ε₂.", "From 2.95 eV to 5.47 eV, ε₁ is negative for one polarisation and positive for another, and that is the widest of several such stretches. But to count as hyperbolic it has to be larger in size than ε₂ in both, and no such range is 0.05 eV wide. Within that stretch it comes nearest at 3.44 eV, where ε is 2.4 + 10i along a, 4.1 + 10i along b and −2.7 + 12i along c.", "The remaining notes are on the crystal's structure and ground state.", "Learned potentials relaxed some other structures of this formula and put them higher, and DFT didn't calculate them, so one may still be lower."]}, "run_times": {"this_property": ["Our DFT code, r²SCAN single point with independent-particle optics (12 atoms, 280 k-points, 106 empty bands): 65 min on 4 vCPUs (AMD EPYC)."]}}